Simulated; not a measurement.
{"formula": "NaI", "space_group": "Fm-3m", "property": "relaxed structure and ground state", "method": {"name": "r²SCAN+rVV10", "program": "dft", "spin_orbit_shift_from": {"band gap": "r²SCAN+rVV10+SOC", "formation energy": "r²SCAN+rVV10+SOC"}, "in_general": "The crystal is relaxed with density functional theory in a plane-wave PAW code, using r²SCAN+rVV10, with spin. That is r²SCAN, a meta-GGA functional, with the nonlocal rVV10 term for dispersion forces. DFT starts from a learned potential's guess (PET-MAD or PET-OMat) where that lies near the starting structure, and from the starting structure too where the guess goes far. A few collinear magnetic orders are tried wherever a moment survives, and the relaxation keeps the starting symmetry unless such an order lowers it. All this is at 0 K, for perfectly ordered crystals, without zero-point energy, spin–orbit coupling or a Hubbard U."}, "values": {"volume_Å3_per_atom": 32.72, "density_g_per_cm3": 3.8, "formation_energy_eV_per_atom": -1.472, "cohesive_energy_eV_per_atom": 2.77, "band_gap_eV": 4.46, "least_direct_gap_eV": 4.46, "formation_energy_with_spin_orbit_eV_per_atom": -1.457, "band_gap_with_spin_orbit_eV": 4.13, "magnetic_order": "none"}, "structure": {"cell": {"a": 6.397}, "sites": [["Na", "4a", 0, 0, 0], ["I", "4b", 0.5, 0.5, 0.5]], "relaxed_in": "r²SCAN+rVV10", "starting_structure": "a measured one from the Crystallography Open Database", "before_relaxation": {"space_group": "Fm-3m", "cell": {"a": 6.473}, "sites": [["Na", "4a", 0, 0, 0], ["I", "4b", 0.5, 0.5, 0.5]]}}, "measured": ["Measured at an unlisted temperature: a = 6.473 Å (Wyckoff, Crystal Structures, volume 1, 1963; COD 9008681). The relaxed volume is 3.5% smaller."], "notes_on_the_results": {"notes": ["Relaxed NaI: space group Fm-3m, 2 atoms in the primitive cell, 32.72 Å³ per atom, 3.80 g/cm³", "Neighbours: Na has 6 I at 3.20 Å [NaI₆ octahedron]. I has 6 Na at 3.20 Å.", "Formation energy: −1.472 eV per atom, from bcc Na (space group Im-3m) and solid I₂ (space group Cmce).", "Magnetism: no moments survive from a start with parallel spins.", "Band gap (r²SCAN+rVV10): 4.46 eV, direct, at Γ.", "Band gap in r²SCAN+rVV10, with spin–orbit coupling: 4.13 eV, against 4.46 eV without it. With it the gap is direct, or nearly so.", "In r²SCAN+rVV10 the coupling raises the formation energy by 0.015 eV per atom, to −1.457."]}, "run_times": {"this_calculation": ["r²SCAN+rVV10 single point, 3 runs (2 atoms): from 2 s (5×5×5 k-mesh) to 5 s (5×5×5 k-mesh, spin-polarised) on 4 vCPUs, summing to 10 s.", "r²SCAN+rVV10 relaxation (2 atoms, 5×5×5 k-mesh, 4 steps): 5 s on 4 vCPUs (Intel Xeon).", "r²SCAN+rVV10 single point with band energies, 2 runs (2 atoms, 5×5×5 k-mesh): 2 s (bands at 2 k-points) and 7 s (bands at 47 k-points) on 4 vCPUs (Intel Xeon).", "r²SCAN+rVV10+SOC single point with band energies, 2 runs (2 atoms, 5×5×5 k-mesh): 6 s (bands at 6 k-points) and 11 s (with a search for the band edges over many further k-points) on 4 vCPUs (AMD EPYC).", "Together these used 2.7 vCPU-minutes."]}}